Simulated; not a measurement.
{"formula": "Ca3Ge4", "space_group": "P6_3/m", "property": "point defect", "of": {"defect": "As on Ge's site", "site": ["Ge", "12i", 0.0897, 0.3462, 0.1049]}, "method": {"name": "r²SCAN supercell at one k-point, searched from several starting structures in PBEsol, corrected for its size, and set against HSE06's band edges", "program": "VASP 6.6.1, with our DFT code for the band edges and the permittivity, and pydefect 0.10.1 for the correction"}, "notes": ["Only the nearest neighbours are listed, so longer bonds may be left out."], "caution": "Some of these results are doubtful; see the notes after them.", "values": {"host_band_gap_eV": 0.7, "stable_charges": [1, 0], "transition_levels": [{"charges": "+1/0", "above_valence_band_eV": 0.69, "below_conduction_band_eV": 0.01, "kind": "shallow donor"}], "formation_energy_with_fermi_level_at_valence_band_top_eV": {"+1": 0.21, "0": 0.9}, "formation_energy_with_fermi_level_in_mid_gap_eV": 0.56, "growth_for_these_energies": {"favours_the_defect": "most", "chemical_potentials_from_elements_at_0_K_eV": {"As": -1.42, "Ge": -0.17}, "in_equilibrium_with": ["the phases into which the crystal would decompose, in its place", "solid CaGe from the Materials Project", "solid CaGe₂ from the Materials Project", "solid Ca₃As₂ from our own calculations"]}}, "structure": {"cell": {"a": 8.711, "c": 15.166}, "sites": [["Ca", "2a", 0, 0, 0.25], ["Ca", "2b", 0, 0, 0], ["Ca", "2c", "1/3", "2/3", 0.25], ["Ca", "12i", 0.0914, 0.4252, 0.5997], ["Ge", "2d", "2/3", "1/3", 0.25], ["Ge", "4f", "1/3", "2/3", 0.0526], ["Ge", "6h", 0.3697, 0.0563, 0.25], ["Ge", "12i", 0.0897, 0.3462, 0.1049]], "relaxed_in": "r²SCAN", "starting_structure": "a calculated one from the Materials Project"}, "ground_state": {"method": "r²SCAN", "program": "our DFT code", "energy_above_hull_meV_per_atom": 13, "magnetic_order": "none"}, "notes_on_the_results": {"notes": ["Charges from +1 to −1 were calculated, in a supercell of 126 atoms whose images lie 15.1 Å apart. There, at one mean-value k-point, away from Γ, VASP relaxed twelve defect structures with PBEsol, and then, with r²SCAN, the best at each charge that the defect held. A relaxation stops, often at its first step in the second functional, once it is predicted to gain under 4 meV more in the first or 8 meV in the second, and that gain is counted. One that runs out of steps may have up to 50 meV left. The size correction (after Kumagai and Oba) uses a static permittivity of 26 to 30 by axis, from our DFT code's perturbation theory with r²SCAN. That functional gives this crystal a direct gap of only 0.53 eV, so the permittivity is a rough one, from a coarse k-mesh that avoids the points of high symmetry. Of three sites it is on the one that is lowest at a charge of +1, by 0.18 and 0.32 eV in PBEsol. Its other charges were started only there, and on another site its levels may differ. Of the four sites that Ge has, only three were calculated.", "Aligned by the mean electrostatic potential, HSE06's valence-band top lies 0.10 eV below r²SCAN's, and its conduction-band bottom 0.12 eV above r²SCAN's, whose gap is 0.48 eV with the supercell's settings. Unless it is said below, a deep level stays put while those edges move, so its depth changes by that edge's shift.", "The level (+1/0) is shallow: no deeper state of its electron was found by a search that began in PBEsol, and a hydrogen-like model with a calculated band mass of 0.82 free-electron masses binds it by roughly 0.015 eV.", "At a charge of +1, it has 2 Ge at 2.52 to 2.69 Å and 2 Ca at 2.96 to 3.07 Å, where Ge had 2 Ge at 2.49 to 2.65 Å and 2 Ca at 2.98 to 3.10 Å.", "These energies put the crystal 13 meV per atom above its competing phases of other formulas, which is within the functional's error, so it is taken as level with them, which narrows the chemical potentials' range or fixes them.", "At a charge of −1 the extra electrons spread widely from each of the search's usual starting structures that settled in PBEsol, whose conduction band lies too low. So four distorted starting structures were relaxed again at a k-point where that band lies 0.17 eV higher. None gave a settled structure with those electrons localised in the gap. A DX centre isn't ruled out.", "The remaining notes are on the crystal's structure and ground state.", "Learned potentials relaxed some other structures of this formula and put them higher, and DFT didn't calculate them, so one may still be lower.", "In r²SCAN, a gap as narrow as this crystal's is often half the real one, or less."], "on_the_method": {"known_error": "Twenty donors' levels were 0.15 eV from measured ones on average, but the seven deeper than 0.1 eV were 0.4 off and the worst 1.4; formation energies were 0.5 eV off for Schottky and Frenkel pairs, nearly all in halides, and a like calculation of neutral oxygen vacancies was 0.8 eV off."}}, "run_times": {"this_property": ["Our DFT code, r²SCAN single point (42 atoms, 18 k-points): 36 s on 4 vCPUs (Intel Xeon).", "Our DFT code, HSE06 single point with band energies (42 atoms, 2×2×2 k-mesh, bands at 3 k-points): 6.2 min on 32 vCPUs (Intel Xeon).", "Our DFT code, r²SCAN single point with band energies (42 atoms, 32 k-points, bands at 4 k-points): 17 s on 16 vCPUs (AMD EPYC).", "Our DFT code, r²SCAN DFPT permittivity and Born charges with their ground state (42 atoms, 18 k-points): 22 min on 16 vCPUs (AMD EPYC).", "Our DFT code, r²SCAN DFPT Γ-point phonons with their ground state (42 atoms, 18 k-points): 5.1 h on 16 vCPUs (AMD EPYC).", "pydefect, finite-size charge corrections, 11 runs: 2 to 4 s each on 4 vCPUs (AMD EPYC), summing to 31 s.", "Its runs, timed or not, include those on the perfect crystal, and any on an element, but not those behind its hull of competing phases."]}}